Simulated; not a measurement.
{"formula": "Sr2CaRhO6", "space_group": "Fm-3m", "property": "effective masses", "method": {"name": "r²SCAN without spin–orbit coupling or phonons, as the bare bands' conductivity masses, averaged over each edge's carriers at 300 K", "program": "The DFT code and BoltzTraP2 26.3.1", "known_error": "We have no test on magnets, whose masses depend strongly on the functional."}, "notes": ["The distance to the next band is the least at one k-point, among the states within 0.1 eV of the edge.", "The masses are averaged over magnetic domains.", "The moments are held in their order, which a real crystal may have lost at 300 K. Another order, even of nearly the same energy, can halve or double a heavy mass.", "The remaining notes are on the crystal's structure and ground state.", "r²SCAN can choose the wrong magnetic order, or give one to a crystal that really has none."], "caution": "Some of these results are doubtful; see the notes after them.", "structure": {"cell": {"a": 8.198}, "sites": [["Sr", "8c", 0.25, 0.25, 0.25], ["Ca", "4a", 0, 0, 0], ["Rh", "4b", 0.5, 0.5, 0.5], ["O", "24e", 0.268, 0, 0]], "relaxed_in": "r²SCAN", "starting_structure": "a calculated one from the Alexandria database"}, "values": {"electron_mass_mₑ": 0.76, "electron_density_of_states_mass_mₑ": 1.3, "effective_density_of_conduction_states_at_300_K_per_cm3": 3.7e+19, "distance_to_the_next_conduction_band_of_its_spin_eV": 0.55, "hole_mass_mₑ": 1.9, "hole_density_of_states_mass_mₑ": 3.4, "effective_density_of_valence_states_at_300_K_per_cm3": 1.6e+20, "distance_to_the_next_valence_band_of_its_spin_eV": 0.13}, "ground_state": {"method": "r²SCAN", "program": "dft", "energy_above_hull_meV_per_atom": 48, "magnetic_order": "antiferromagnetic"}, "notes_on_the_results": {"notes": ["The gap of these bands, 0.15 eV, is well under HSE06's, 0.91, but HSE06 can overstate the gaps of such compounds, so either may be the nearer.", "The real crystal may be a metal, without these band edges.", "The magnetic cell is twice as large as the crystal's primitive cell. That folds the bands, so the next band can be the same one, brought from another wavevector.", "The remaining notes are on the crystal's structure and ground state.", "The crystal lies 48 meV per atom above another structure of this formula, one from Alexandria in space group P2_1/c.", "Without a U, the gap in r²SCAN of a compound with moments on an open d shell can be several times too narrow.", "The ground state leaves out spin–orbit coupling, which is strong on Rh, and can change or remove the moments, and with them the order and any gap."]}, "run_times": {"this_property": ["r²SCAN single point with band energies, 5 runs (20 atoms, 150 k-points, spin-polarised): from 16 s (bands at 30 k-points) to 31 s (bands at 320 k-points) on 16 vCPUs, summing to 1.9 min.", "BoltzTraP2, band interpolation and Boltzmann transport (20 atoms, 12 bands, 255 irreducible k-points): 5 s on 4 vCPUs (AMD EPYC).", "Together these used 30 vCPU-minutes."]}}